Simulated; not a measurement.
{"formula": "FeSb2O4", "space_group": "P4_2/mbc", "property": "the electronic and static permittivities, Born charges and optical vibrations at Γ", "method": {"name": "the dielectric response, starting from the crystal as relaxed in B3LYP", "program": "our DFT code", "run_in": "B3LYP", "as_run": ["Our DFT code calculated the response to a field and the vibrations at Γ by perturbation theory in B3LYP, for the relaxed crystal, in its magnetic order. The force constants come from a coarser k-mesh than usual, on which soft polar vibrations come out too soft."], "by_quantity": ["birefringence: B3LYP, of the electrons alone, at long wavelengths; in size", "refractive index: B3LYP, of the electrons alone, at long wavelengths"], "in_general": "Perturbation theory gives the electronic permittivity and, except in most magnets, the Born charges. Where it can't take the ground state's functional, another stands in. Harmonic vibrations give the ions' part. Against measurements, r²SCAN's electronic permittivity was typically 5% off (HSE06's 2%), at worst 31% high or 66% low, and the top frequency 3%. Across 120 crystals, r²SCAN's static permittivity was typically 4% off below 20, and 21% above. Our DFT code gives the electrons' response and force constants. A repeat uses VASP. Our own scripts take slopes where runs give only forces or Berry phases, impose symmetry and sum rules, find the modes, and apply Gonze and Lee's formulas."}, "notes": ["Our DFT code calculated the response to a field and the vibrations at Γ by perturbation theory in B3LYP, for the relaxed crystal, in its magnetic order. The force constants come from a coarser k-mesh than usual, on which soft polar vibrations come out too soft."], "caution": "Some of these results are doubtful; see the notes after them.", "values": {"electronic_permittivity": 4.12, "static_permittivity": null, "refractive_index": 2.029, "birefringence": 0.097, "lowest_optical_vibration_at_Γ_in_cm⁻¹": -194, "highest_vibration_at_Γ_without_the_longitudinal_shift_in_cm⁻¹": 723, "highest_vibration_at_Γ_with_the_longitudinal_shift_in_cm⁻¹": 723}, "structure": {"cell": {"a": 8.862, "c": 6.019}, "sites": [["Fe", "4d", 0, 0.5, 0.25], ["Sb", "8h", 0.1672, 0.18, 0], ["O", "8g", 0.1826, 0.6826, 0.25], ["O", "8h", 0.1317, 0.3965, 0]], "relaxed_in": "B3LYP", "starting_structure": "a measured one from the Crystallography Open Database"}, "notes_on_the_results": {"notes": ["Electronic permittivity ε∞, with the ions held: 3.98 in the plane of a and b and 4.38 along c, with a mean of 4.12. Well below the gap and above the vibrations, the mean gives a refractive index of 2.029, and the birefringence is 0.097, with the higher index for a field along c.", "Born charges in e, as means over directions: Fe +2.46, Sb +2.97 (principal values +2.12, +3.27 and +3.53), O1 −2.14 (principal values −3.61, −1.89 and −0.92), O2 −2.06 (principal values −3.12, −1.78 and −1.29).", "The static permittivity is too unsure to count as a result. A vibration at Γ is imaginary, at 194i cm⁻¹, so in B3LYP the crystal would distort, unless zero-point motion or heat holds it. The ions' response holds only at a minimum. Moving the atoms along the vibration at 194i cm⁻¹ would lower the space group to C2/c or P2_1/c, or further, depending on how its components are combined. As calculated, the static permittivity would be 8.16 in the plane of a and b and 11.3 along c, with a mean of 9.19.", "Optical vibrations at Γ, without the longitudinal shift, run from 194i to 723 cm⁻¹, and number 81. The lowest one's kinetic energy is 96% O, and the highest one's 93% O. With the field that a long polar wave brings, the polar vibrations reach 706 cm⁻¹ at most, so the highest frequency is still the 723 of one that isn't polar.", "By site, the lowest vibration's kinetic energy is 85% O2 and 10% O1."], "on_the_method": {"caveats": ["The static permittivity is too unsure to count as a result. A vibration at Γ is imaginary, at 194i cm⁻¹, so in B3LYP the crystal would distort, unless zero-point motion or heat holds it."]}}, "run_times": {"this_calculation": ["Our DFT code, B3LYP DFPT Γ-point phonons with their ground state (28 atoms, 8 k-points, spin-polarised): 3.7 h on 32 vCPUs (Intel Xeon).", "Our DFT code, B3LYP single point (28 atoms, 16 k-points, spin-polarised): 2.4 min on 16 vCPUs (Intel Xeon).", "Our DFT code, B3LYP DFPT permittivity and Born charges with their ground state (28 atoms, 16 k-points, spin-polarised): 12 min on 32 vCPUs (AMD EPYC).", "Together these used 126 vCPU-hours."]}}